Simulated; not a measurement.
{"formula": "Ag2PtBr5", "space_group": "Cmcm", "property": "electric field gradients and quadrupole couplings", "method": {"name": "r²SCAN+rVV10", "program": "dft", "known_error": "In our tests on 74 crystals, 83 quadrupole couplings of various elements lay typically 10% from the measured ones, and within 25% four times in five, though small ones can be far off."}, "notes": ["The gradients are for atoms at rest. Vzz is the tensor's principal value of largest size. A coupling is the size of eQVzz/h, for the isotope's tabulated quadrupole moment Q (Stone, IAEA, INDC(NDS)-0833, 2021). A site's number counts its element's sites in the structure's order.", "Spin–orbit coupling is left out, which can move the gradients at and beside Pt. In our tests it moved some heavy elements' by next to nothing, and Bi's in Bi₂Se₃ by over half."], "caution": "Some of these results are doubtful; see the notes after them.", "values": {"sites": {"Ag": {"Vzz_1e21_V_per_m2": 5.73, "asymmetry": 0.97}, "Pt": {"Vzz_1e21_V_per_m2": null}, "Br1": {"Vzz_1e21_V_per_m2": 47.6, "asymmetry": 0.49, "Vzz_axis": "along a (towards a neighbouring Pt)", "isotope": "79Br", "quadrupole_coupling_size_MHz": 355, "highest_NQR_line_MHz": 185}, "Br2": {"Vzz_1e21_V_per_m2": 49.5, "asymmetry": 0.46, "Vzz_axis": "towards a neighbouring Pt", "isotope": "79Br", "quadrupole_coupling_size_MHz": 369, "highest_NQR_line_MHz": 191}, "Br3": {"Vzz_1e21_V_per_m2": 35.4, "asymmetry": 0.28, "Vzz_axis": "towards a neighbouring Pt", "isotope": "79Br", "quadrupole_coupling_size_MHz": 264, "highest_NQR_line_MHz": 134}}}, "structure": {"cell": {"a": 5.462, "b": 12.267, "c": 12.863}, "sites": [["Ag", "8f", 0, 0.1889, 0.0568], ["Pt", "4c", 0, 0.7934, 0.25], ["Br", "4c", 0, 0.2931, 0.25], ["Br", "8f", 0, 0.0631, 0.6175], ["Br", "8f", 0, 0.3487, 0.6124]], "relaxed_in": "r²SCAN+rVV10", "starting_structure": "a calculated one from the Alexandria database"}, "ground_state": {"method": "r²SCAN+rVV10", "program": "dft", "energy_above_hull_meV_per_atom": 53, "magnetic_order": "none"}, "notes_on_the_results": {"notes": ["In 10²¹ V/m², Vzz comes out as −1.42 (asymmetry 0.04) at Pt. That isn't given as a value, since it's what is left of large parts that cancel, on which our codes have disagreed.", "By Löwdin's projections, Br1's p orbital along the axis of Vzz holds 1.53 electrons, and the two across it 1.90 each on average; Br2's p orbital along the axis of Vzz holds 1.50 electrons, and the two across it 1.92 each on average; Br3's p orbital along the axis of Vzz holds 1.57 electrons, and the two across it 1.88 each on average. These counts move charge from anions to cations, so they compare only between sites with like neighbours, and to about 0.03 electron. In our tests such counts followed large changes of a gradient, but not always those of about 10%.", "At Ag, a coarser mesh of k-points may change the gradient by up to a quarter, or by 0.04 × 10²¹ V/m² where it is small.", "Where the asymmetry is near 1, Vzz's sign and axis say little.", "The remaining notes are on the crystal's structure and ground state.", "The crystal's relaxation moved far from the starting structure.", "In our runs, under 1% of the halogen-rich crystals that began from a measured structure were metals without moments. So the real crystal may distort, split its valences or take moments, and have a gap, though HSE06 seldom opened one in such a metal's own structure."]}, "run_times": {"this_property": ["r²SCAN+rVV10 single point with electric field gradients, 2 runs (16 atoms): 32 s (192 k-points) and 46 s (432 k-points) on 16 vCPUs (Intel Xeon).", "r²SCAN+rVV10 single point (16 atoms, 192 k-points): 25 s on 16 vCPUs (Intel Xeon).", "Together these used 27 vCPU-minutes."]}}